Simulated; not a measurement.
{"formula": "Zr2TiSnO8", "space_group": "P2", "property": "Seebeck coefficient against doping and temperature", "of": {"carriers": "holes"}, "method": {"name": "Boltzmann equation at a constant relaxation time, on HSE06's bands with spin–orbit coupling, as our own script fitted them to its levels and r²SCAN's", "program": "The DFT code and BoltzTraP2 26.3.1", "known_error": "In our only tests with gaps over 1 eV in r²SCAN, on three oxides and TiCoSb, whose gaps reach 2.2 eV, it fell short of all 14 measured coefficients, typically by a third."}, "notes": ["BoltzTraP2 interpolated the bands from 291 k-points that symmetry leaves distinct, and misses further points near the edges by about 1 meV.", "Each mass is that of one parabolic band with as many holes and the same conductivity or Seebeck coefficient.", "The values without an axis are for grains of all orientations side by side. In so low a symmetry the axes are the conductivity's principal ones, which are found anew at each doping and temperature.", "While one sign of carrier conducts, the coefficient depends on how the relaxation time changes with energy, and not on its length. The second set of values has scattering in proportion to the density of states, which in doped crystals missed measurements by more, nearly always falling short, and sometimes had the wrong sign.", "Doping only moves the Fermi level in the static crystal's bands, which is crude at 10²¹ per cm³. Phonon drag and polarons are left out, and whether the crystal can be so doped or so heated isn't calculated.", "The remaining notes are on the crystal's structure and ground state.", "In a wide-gap oxide of Ti, V, Nb, Ta, Mo or W, the gap in r²SCAN is typically 0 to 15% below the measured edge of absorption, by our tests."], "caution": "Some of these results are doubtful; see the notes after them.", "structure": {"cell": {"a": 4.824, "b": 5.693, "c": 5.15, "beta": 90.73}, "sites": [["Zr", "1a", 0, 0, 0], ["Zr", "1d", 0.5, 0.1359, 0.5], ["Ti", "1b", 0, 0.6456, 0.5], ["Sn", "1c", 0.5, 0.5064, 0], ["O", "2e", 0.2189, 0.9277, 0.6696], ["O", "2e", 0.2297, 0.7189, 0.1882], ["O", "2e", 0.2558, 0.4471, 0.6658], ["O", "2e", 0.2825, 0.2262, 0.1675]], "relaxed_in": "r²SCAN", "starting_structure": "a calculated one from the Materials Project"}, "values": {"net_doping_per_cm3": [1e+18, 1e+19, 1e+20, 1e+21], "seebeck_coefficient_microvolt_per_K": {"300 K": [696, 498, 309, 149], "600 K": [810, 612, 415, 225], "900 K": [862, 664, 466, 271]}, "seebeck_coefficient_with_scattering_by_density_of_states_microvolt_per_K": {"300 K": [560, 363, 176, 56], "600 K": [704, 506, 310, 136], "900 K": [782, 583, 386, 199]}, "seebeck_coefficient_by_axis_microvolt_per_K": {"best conducting": {"300 K": [676, 479, 292, 142], "600 K": [798, 600, 403, 214], "900 K": [849, 651, 453, 258]}, "second": {"300 K": [737, 540, 346, 166], "600 K": [828, 629, 431, 237], "900 K": [873, 674, 476, 280]}, "third": {"300 K": [684, 486, 296, 133], "600 K": [806, 607, 410, 225], "900 K": [867, 669, 471, 278]}}, "conductivity_over_relaxation_time_1e18_per_ohm_m_s": {"300 K": [0.0098, 0.098, 0.94, 7.8], "600 K": [0.0063, 0.063, 0.63, 5.7], "900 K": [0.0048, 0.048, 0.48, 4.5]}, "conductivity_over_relaxation_time_by_axis_1e18_per_ohm_m_s": {"best conducting": {"300 K": [0.014, 0.14, 1.3, 10], "600 K": [0.0083, 0.082, 0.81, 7.3], "900 K": [0.0059, 0.059, 0.59, 5.5]}, "second": {"300 K": [0.0084, 0.084, 0.85, 8.3], "600 K": [0.0068, 0.068, 0.68, 6.5], "900 K": [0.0055, 0.055, 0.55, 5.3]}, "third": {"300 K": [0.0067, 0.067, 0.63, 4.8], "600 K": [0.0039, 0.039, 0.39, 3.5], "900 K": [0.003, 0.03, 0.3, 2.8]}}, "fermi_level_below_the_valence_band_top_eV": {"300 K": [-0.13, -0.07, -0.01, 0.06], "600 K": [-0.35, -0.23, -0.11, 0.01], "900 K": [-0.6, -0.42, -0.24, -0.05]}, "conductivity_mass_in_electron_masses": {"300 K": [2.9, 2.9, 3.0, 3.6], "600 K": [4.5, 4.5, 4.5, 4.9], "900 K": [5.9, 5.9, 5.9, 6.2]}, "seebeck_mass_in_electron_masses": {"300 K": [4.8, 4.8, 5.1, 6.0], "600 K": [5.8, 5.8, 5.8, 5.9], "900 K": [5.8, 5.8, 5.8, 5.8]}, "highest_power_factor_over_relaxation_time_1e10_W_per_m_K2_s": {"300 K": 17, "600 K": 29, "900 K": 33}, "doping_at_that_power_factor_per_cm3": {"300 K": 1e+21, "600 K": 1e+21, "900 K": 1e+21}, "seebeck_coefficient_at_that_power_factor_microvolt_per_K": {"300 K": 151, "600 K": 225, "900 K": 271}, "gap_of_these_bands_eV": 4.61}, "ground_state": {"method": "r²SCAN", "program": "dft", "energy_above_hull_meV_per_atom": 52, "magnetic_order": "none"}, "notes_on_the_results": {"notes": ["The bands are r²SCAN's, corrected by a fit to HSE06's own levels at 45 k-points. Near the edges the fit misses a point that is left out of it by about 6 meV, on average.", "The bands have a gap of 4.61 eV, against a gap of 3.42 eV in r²SCAN with spin–orbit coupling.", "Within 0.3 eV of their top, the valence bands have maxima at Γ (one valley), at a point near k = (0.36, 0, 0.07) (2 valleys, 0.04 eV lower), at a point near k = (0.19, 0, −0.32) (2 valleys, 0.05 eV lower), at a point near k = (0.27, 0, −0.13) (2 valleys, 0.17 eV lower) and further off at other points. Here k is in the reciprocal axes of the conventional cell. Valleys with a barrier of under 15 meV between them count as one.", "The highest power factor is sought among the dopings of 10¹⁷ to 10²¹ per cm³ that give the coefficient the carriers' own sign, and leave the Fermi level within 0.5 eV of the gap. At 600 and 900 K it is still rising at one of those limits."]}, "run_times": {"this_property": ["r²SCAN+SOC single point with band energies, 5 runs (12 atoms, 72 k-points): from 8 s (bands at 14 k-points) to 59 s (bands at 142 k-points) on 16 vCPUs, summing to 2.7 min.", "Gaussian-process model of a hybrid's correction to the bands, 3 runs: 4 s each on 4 vCPUs (AMD EPYC), summing to 12 s.", "HSE06+SOC single point with band energies, 2 runs (12 atoms, 36 k-points, light settings): 50 s (bands at 13 k-points) and 53 s (bands at 18 k-points) on 16 vCPUs (AMD EPYC).", "BoltzTraP2, band interpolation and Boltzmann transport (12 atoms, 24 bands, 291 irreducible k-points): 11 s on 4 vCPUs (AMD EPYC).", "BoltzTraP2, band interpolation and search for valleys (12 atoms, 24 bands, 291 irreducible k-points): 4 s on 4 vCPUs (AMD EPYC).", "Together these used 73 vCPU-minutes."]}}